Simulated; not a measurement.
{"formula": "TiIn", "space_group": "Pmma", "property": "electric field gradients and quadrupole couplings", "method": {"name": "r²SCAN", "program": "dft", "known_error": "In our tests on 74 crystals, none a known magnet or with a U, 83 quadrupole couplings lay typically 10% from the measured ones, but small ones can be far off, and in four salts with nearly degenerate d orbitals Fe's Mössbauer splittings were mostly 1.6 to 3 times too large."}, "notes": ["The gradients are for atoms at rest. Vzz is the tensor's principal value of largest size. A coupling is the size of eQVzz/h, for the isotope's tabulated quadrupole moment Q (Stone, IAEA, INDC(NDS)-0833, 2021).", "Spin–orbit coupling is left out, which can move the gradients at and beside In. In our tests it moved some heavy elements' by next to nothing, and Bi's in Bi₂Se₃ by over half.", "The gradients are those of the magnetic state, whose order, uneven filling of the orbitals or slight distortion can give a site a gradient or an asymmetry that the structure's symmetry forbids. Where it makes a site's atoms differ, the largest is given. An NQR line leaves out the hyperfine field of that order, which would split it.", "The remaining notes are on the crystal's structure and ground state.", "r²SCAN can give a metal moments that are too large, or that the real one lacks, and can choose the wrong order."], "caution": "Some of these results are doubtful; see the notes after them.", "values": {"sites": {"Ti": {"Vzz_1e21_V_per_m2": -2.11, "asymmetry": 0.23, "isotope": "49Ti", "quadrupole_coupling_size_MHz": 12.6, "highest_NQR_line_MHz": 2.69}, "In": {"Vzz_1e21_V_per_m2": -5.08, "asymmetry": 0.6, "Vzz_axis": "along c", "isotope": "115In", "quadrupole_coupling_size_MHz": 94.9, "highest_NQR_line_MHz": 15.3}}}, "structure": {"cell": {"a": 4.858, "b": 3.033, "c": 5.286}, "sites": [["Ti", "2e", 0.25, 0, 0.1449], ["In", "2f", 0.25, 0.5, 0.6656]], "relaxed_in": "r²SCAN", "starting_structure": "a guess, made by putting other elements into a known structure and scaling its cell"}, "ground_state": {"method": "r²SCAN", "program": "dft", "energy_above_hull_meV_per_atom": 42, "magnetic_order": "antiferromagnetic"}, "notes_on_the_results": {"notes": ["By Löwdin's projections, In's p orbital along the axis of Vzz holds 0.91 electrons, and the two across it 0.80 each on average. These counts move charge from anions to cations, so they compare only between sites with like neighbours, and to about 0.03 electron. In our tests an imbalance of under 0.2 electron followed the gradient poorly.", "At Ti, a coarser mesh of k-points may change the gradient by up to a quarter, or by 0.04 × 10²¹ V/m² where it is small.", "The remaining notes are on the crystal's structure and ground state.", "The crystal's relaxation began in space group Cmcm with 4 atoms in the primitive cell, and didn't keep that symmetry.", "The crystal lies 42 meV per atom above another structure of this formula, one from the Materials Project in space group P4/mmm.", "Against the structure on which the magnetic orders were first compared, the lowest one's relaxation strains the crystal by up to 16.1% and shifts atoms by up to 0.54 Å."]}, "run_times": {"this_property": ["r²SCAN single point with electric field gradients, 2 runs (8 atoms, spin-polarised): 64 s (1,188 k-points) and 3.0 min (2,464 k-points) on 16 vCPUs.", "r²SCAN single point (8 atoms, 560 k-points, spin-polarised): 35 s on 16 vCPUs (AMD EPYC).", "Together these used 74 vCPU-minutes."]}}